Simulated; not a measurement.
{"series": "Wet etching by H₃PO₄, with 3 further water molecules: M(OH)₃–NHM(OH)₃", "what_changes": "the element M", "about": "These values are gathered from the members' own records, and the series may have further members that aren't given here. A pair of members is compared in the methods that have both. The methods disagree on it if two put it in opposite orders, each by more than any stated margin, and it's otherwise too close to tell if one is within that margin. Signs are counted likewise. A percentage is null where the mean size is within the margin. Agreement between methods doesn't show that they're right.", "quantities": [{"quantity": "the free-energy barrier at 25 °C, in kJ/mol, as the largest rise from the separate reactants, their complex or an intermediate", "methods_and_checks": ["Each cluster is a free molecule, whose name gives the bond that breaks after a dash, or as atoms 1 and 2 of its SMILES, and one step's rate isn't a film's etch rate. The functionals' values are def2-TZVPD single points by PySCF 2.15.1, in SMD water unless another continuum is named, on B3LYP-D4's structures, which a learned potential proposed, and with B3LYP-D4's vibrations. Any CCSD(T) is Psi4 1.11's DLPNO, with MP2's correction to the basis limit and ωB97M-V's solvation. The separate reactants are the cluster alone, and the etchant with its waters, each at 1 mol/L but for water, which is pure. Every method's barrier is along the path whose top is the lowest found by ωB97M-V, though it may start from a minimum beside that path, and every method's highest free energy is on that same path, which needn't be the lowest by the other methods. These calculations missed their check against measurements. ωB97M-V's barriers are 13 kJ/mol (17%) off on average for molecules in water, and order 49 of 53 clearly different pairs rightly, but its differences are about as far off as the measured ones are large. Against films' etch rates it's 27 kJ/mol (30%) off for Si, Ge and their compounds, and 44 (54%) too low for metals' oxides. It orders only 24 of 35 clear pairs of films rightly, and wrongly makes nitride faster than silica in dilute HF, and Ge slower than Si in H₂O₂.", {"for": ["Sn(OH)₃–NHSn(OH)₃", "Ti(OH)₃–NHTi(OH)₃", "Zr(OH)₃–NHZr(OH)₃", "Hf(OH)₃–NHHf(OH)₃"], "about": "A metal starts with at most four neighbours here, fewer than it has in many solids, and so may react far more easily than its film. Its levels include its uptake of water, which is taken to be fast, so they aren't like for like with a nonmetal's. It can take up only the case's own few waters, which it shares with any second metal, so it may still have too few."}], "members": [{"member": "Si(OH)₃–NHSi(OH)₃", "note": "Associative.", "ωB97M-V": 34.0, "PBE0-D3(BJ)": 34.1, "r²SCAN-D4": 25.7, "LC-ωPBE-D3(BJ)": 37.1, "ωB97M-V in C-PCM": 32.5}, {"member": "Ge(OH)₃–NHGe(OH)₃", "note": "Associative.", "ωB97M-V": 15.5, "PBE0-D3(BJ)": 16.3, "r²SCAN-D4": 20.0, "LC-ωPBE-D3(BJ)": 17.1, "ωB97M-V in C-PCM": 29.0}, {"member": "Sn(OH)₃–NHSn(OH)₃", "note": "Binding first. Its record lists a doubt.", "ωB97M-V": 70.8, "PBE0-D3(BJ)": 63.6, "r²SCAN-D4": 72.3, "LC-ωPBE-D3(BJ)": 71.3, "ωB97M-V in C-PCM": 69.2}, {"member": "Ti(OH)₃–NHTi(OH)₃", "note": "Binding first. The cluster's form has NH₂(Ti)(Ti) and O(Ti) in place of the named form's NH(Ti)(Ti) and OH(Ti), since none was found that is clearly lower by ωB97M-V. Its record lists a doubt.", "ωB97M-V": 48.1, "PBE0-D3(BJ)": 44.3, "r²SCAN-D4": 48.0, "LC-ωPBE-D3(BJ)": 45.2, "ωB97M-V in C-PCM": 56.7}, {"member": "Zr(OH)₃–NHZr(OH)₃", "note": "Binding first. The cluster's form has NH₂(Zr)(Zr) and O(Zr) in place of the named form's NH(Zr)(Zr) and OH(Zr), since none was found that is clearly lower by ωB97M-V.", "ωB97M-V": 63.0, "PBE0-D3(BJ)": 61.5, "r²SCAN-D4": 58.2, "LC-ωPBE-D3(BJ)": 67.5, "ωB97M-V in C-PCM": 74.3}, {"member": "Hf(OH)₃–NHHf(OH)₃", "note": "Binding first. Its record lists a doubt.", "ωB97M-V": 61.9, "PBE0-D3(BJ)": 58.0, "r²SCAN-D4": 59.1, "LC-ωPBE-D3(BJ)": 67.1, "ωB97M-V in C-PCM": 73.5}], "agreement": {"margin": 4.0, "all methods": {"on_each_member's_sign": {"agree": 6, "disagree": 0}, "on_each_pair's_order": {"agree": 11, "disagree": 2, "too_close_to_tell": 2}}, "PBE0-D3(BJ) against ωB97M-V": {"on_each_member's_sign": {"agree": 6, "disagree": 0}, "on_each_pair's_order": {"agree": 13, "disagree": 0, "too_close_to_tell": 2}, "mean_difference": -2.58, "mean_absolute_difference_as_percent_of_the_mean_size": 5.9, "mean_absolute_difference_in_changes_between_members_as_percent_of_their_mean_size": 14.4}, "r²SCAN-D4 against ωB97M-V": {"on_each_member's_sign": {"agree": 6, "disagree": 0}, "on_each_pair's_order": {"agree": 14, "disagree": 0, "too_close_to_tell": 1}, "mean_difference": -1.67, "mean_absolute_difference_as_percent_of_the_mean_size": 7.5, "mean_absolute_difference_in_changes_between_members_as_percent_of_their_mean_size": 22.7}, "LC-ωPBE-D3(BJ) against ωB97M-V": {"on_each_member's_sign": {"agree": 6, "disagree": 0}, "on_each_pair's_order": {"agree": 13, "disagree": 0, "too_close_to_tell": 2}, "mean_difference": 2.0, "mean_absolute_difference_as_percent_of_the_mean_size": 6.1, "mean_absolute_difference_in_changes_between_members_as_percent_of_their_mean_size": 14.3}, "ωB97M-V in C-PCM against ωB97M-V": {"on_each_member's_sign": {"agree": 6, "disagree": 0}, "on_each_pair's_order": {"agree": 11, "disagree": 2, "too_close_to_tell": 2}, "mean_difference": 6.98, "mean_absolute_difference_as_percent_of_the_mean_size": 16.4, "mean_absolute_difference_in_changes_between_members_as_percent_of_their_mean_size": 31.1}}}, {"quantity": "the path's highest free energy above the separate reactants at 25 °C, in kJ/mol", "methods_and_checks": ["Each cluster is a free molecule, whose name gives the bond that breaks after a dash, or as atoms 1 and 2 of its SMILES, and one step's rate isn't a film's etch rate. The functionals' values are def2-TZVPD single points by PySCF 2.15.1, in SMD water unless another continuum is named, on B3LYP-D4's structures, which a learned potential proposed, and with B3LYP-D4's vibrations. Any CCSD(T) is Psi4 1.11's DLPNO, with MP2's correction to the basis limit and ωB97M-V's solvation. The separate reactants are the cluster alone, and the etchant with its waters, each at 1 mol/L but for water, which is pure. Every method's barrier is along the path whose top is the lowest found by ωB97M-V, though it may start from a minimum beside that path, and every method's highest free energy is on that same path, which needn't be the lowest by the other methods. These calculations missed their check against measurements. ωB97M-V's barriers are 13 kJ/mol (17%) off on average for molecules in water, and order 49 of 53 clearly different pairs rightly, but its differences are about as far off as the measured ones are large. Against films' etch rates it's 27 kJ/mol (30%) off for Si, Ge and their compounds, and 44 (54%) too low for metals' oxides. It orders only 24 of 35 clear pairs of films rightly, and wrongly makes nitride faster than silica in dilute HF, and Ge slower than Si in H₂O₂.", {"for": ["Sn(OH)₃–NHSn(OH)₃", "Ti(OH)₃–NHTi(OH)₃", "Zr(OH)₃–NHZr(OH)₃", "Hf(OH)₃–NHHf(OH)₃"], "about": "A metal starts with at most four neighbours here, fewer than it has in many solids, and so may react far more easily than its film. Its levels include its uptake of water, which is taken to be fast, so they aren't like for like with a nonmetal's. It can take up only the case's own few waters, which it shares with any second metal, so it may still have too few."}], "members": [{"member": "Si(OH)₃–NHSi(OH)₃", "ωB97M-V": 34.0, "PBE0-D3(BJ)": 34.1, "r²SCAN-D4": 25.7, "LC-ωPBE-D3(BJ)": 37.1, "ωB97M-V in C-PCM": 32.5}, {"member": "Ge(OH)₃–NHGe(OH)₃", "ωB97M-V": 14.9, "PBE0-D3(BJ)": 8.2, "r²SCAN-D4": 0.8, "LC-ωPBE-D3(BJ)": 16.6, "ωB97M-V in C-PCM": 29.0}, {"member": "Sn(OH)₃–NHSn(OH)₃", "ωB97M-V": -58.3, "PBE0-D3(BJ)": -52.1, "r²SCAN-D4": -73.9, "LC-ωPBE-D3(BJ)": -57.3, "ωB97M-V in C-PCM": -62.1}, {"member": "Ti(OH)₃–NHTi(OH)₃", "ωB97M-V": -34.3, "PBE0-D3(BJ)": -19.4, "r²SCAN-D4": -31.2, "LC-ωPBE-D3(BJ)": -33.7, "ωB97M-V in C-PCM": -44.7}, {"member": "Zr(OH)₃–NHZr(OH)₃", "ωB97M-V": -148.1, "PBE0-D3(BJ)": -125.0, "r²SCAN-D4": -142.5, "LC-ωPBE-D3(BJ)": -145.5, "ωB97M-V in C-PCM": -185.2}, {"member": "Hf(OH)₃–NHHf(OH)₃", "ωB97M-V": -158.7, "PBE0-D3(BJ)": -145.8, "r²SCAN-D4": -162.1, "LC-ωPBE-D3(BJ)": -170.2, "ωB97M-V in C-PCM": -181.3}], "agreement": {"margin": 4.0, "all methods": {"on_each_member's_sign": {"agree": 5, "disagree": 0, "too_close_to_tell": 1}, "on_each_pair's_order": {"agree": 13, "disagree": 0, "too_close_to_tell": 2}}, "PBE0-D3(BJ) against ωB97M-V": {"on_each_member's_sign": {"agree": 6, "disagree": 0}, "on_each_pair's_order": {"agree": 15, "disagree": 0}, "mean_difference": 8.42, "mean_absolute_difference_as_percent_of_the_mean_size": 14.3, "mean_absolute_difference_in_changes_between_members_as_percent_of_their_mean_size": 13.6}, "r²SCAN-D4 against ωB97M-V": {"on_each_member's_sign": {"agree": 5, "disagree": 0, "too_close_to_tell": 1}, "on_each_pair's_order": {"agree": 15, "disagree": 0}, "mean_difference": -5.45, "mean_absolute_difference_as_percent_of_the_mean_size": 11.2, "mean_absolute_difference_in_changes_between_members_as_percent_of_their_mean_size": 11.0}, "LC-ωPBE-D3(BJ) against ωB97M-V": {"on_each_member's_sign": {"agree": 6, "disagree": 0}, "on_each_pair's_order": {"agree": 15, "disagree": 0}, "mean_difference": -0.417, "mean_absolute_difference_as_percent_of_the_mean_size": 4.6, "mean_absolute_difference_in_changes_between_members_as_percent_of_their_mean_size": 5.4}, "ωB97M-V in C-PCM against ωB97M-V": {"on_each_member's_sign": {"agree": 6, "disagree": 0}, "on_each_pair's_order": {"agree": 13, "disagree": 0, "too_close_to_tell": 2}, "mean_difference": -10.2, "mean_absolute_difference_as_percent_of_the_mean_size": 20.0, "mean_absolute_difference_in_changes_between_members_as_percent_of_their_mean_size": 22.1}}}, {"quantity": "the free energy of the whole reaction with the neutral reagent, between separate molecules with no explicit water at 25 °C, in kJ/mol", "methods_and_checks": ["Each cluster is a free molecule, whose name gives the bond that breaks after a dash, or as atoms 1 and 2 of its SMILES, and one step's rate isn't a film's etch rate. The functionals' values are def2-TZVPD single points by PySCF 2.15.1, in SMD water unless another continuum is named, on B3LYP-D4's structures, which a learned potential proposed, and with B3LYP-D4's vibrations. Any CCSD(T) is Psi4 1.11's DLPNO, with MP2's correction to the basis limit and ωB97M-V's solvation. The separate reactants are the cluster alone, and the etchant with its waters, each at 1 mol/L but for water, which is pure.", "Against eight measured equilibria, ωB97M-V's net reactions are 28 kJ/mol (109%) too favourable for the four in which HF replaces a borate's OH, and 6 (47%) off on average for the rest."], "members": [{"member": "Si(OH)₃–NHSi(OH)₃", "ωB97M-V": -34.0, "PBE0-D3(BJ)": -30.3, "r²SCAN-D4": -34.2, "LC-ωPBE-D3(BJ)": -32.1, "CCSD(T)": -34.5, "ωB97M-V in C-PCM": -38.4}, {"member": "Ge(OH)₃–NHGe(OH)₃", "ωB97M-V": -16.4, "PBE0-D3(BJ)": -14.6, "r²SCAN-D4": -17.9, "LC-ωPBE-D3(BJ)": -14.2, "CCSD(T)": -14.5, "ωB97M-V in C-PCM": -15.4}, {"member": "Sn(OH)₃–NHSn(OH)₃", "ωB97M-V": -22.6, "PBE0-D3(BJ)": -23.1, "r²SCAN-D4": -26.6, "LC-ωPBE-D3(BJ)": -21.5, "CCSD(T)": -19.3, "ωB97M-V in C-PCM": -17.2}, {"member": "Ti(OH)₃–NHTi(OH)₃", "note": "The form of [OH][Ti]([OH])([OH])[NH][Ti]([OH])([OH])[OH] that is used has NH₂(Ti)(Ti) and O(Ti) in place of the named form's NH(Ti)(Ti) and OH(Ti), since none was found that is clearly lower by ωB97M-V. The form of [NH2][Ti]([OH])([OH])[OH] that is used has NH₃(Ti) and O(Ti) in place of the named form's NH₂(Ti) and OH(Ti), since none was found that is clearly lower by ωB97M-V.", "ωB97M-V": -87.3, "PBE0-D3(BJ)": -86.1, "r²SCAN-D4": -88.6, "LC-ωPBE-D3(BJ)": -88.7, "CCSD(T)": -84.5, "ωB97M-V in C-PCM": -87.7}, {"member": "Zr(OH)₃–NHZr(OH)₃", "note": "The form of [OH][Zr]([OH])([OH])[NH][Zr]([OH])([OH])[OH] that is used has NH₂(Zr)(Zr) and O(Zr) in place of the named form's NH(Zr)(Zr) and OH(Zr), since none was found that is clearly lower by ωB97M-V. The form of [NH2][Zr]([OH])([OH])[OH] that is used has NH₃(Zr) and O(Zr) in place of the named form's NH₂(Zr) and OH(Zr), since none was found that is clearly lower by ωB97M-V.", "ωB97M-V": -98.4, "PBE0-D3(BJ)": -95.8, "r²SCAN-D4": -96.7, "LC-ωPBE-D3(BJ)": -101.1, "CCSD(T)": -102.0, "ωB97M-V in C-PCM": -92.6}, {"member": "Hf(OH)₃–NHHf(OH)₃", "ωB97M-V": -89.9, "PBE0-D3(BJ)": -86.9, "r²SCAN-D4": -87.4, "LC-ωPBE-D3(BJ)": -95.0, "CCSD(T)": -86.6, "ωB97M-V in C-PCM": -79.1}], "agreement": {"margin": 4.0, "all methods": {"on_each_member's_sign": {"agree": 6, "disagree": 0}, "on_each_pair's_order": {"agree": 13, "disagree": 1, "too_close_to_tell": 1}}, "PBE0-D3(BJ) against ωB97M-V": {"on_each_member's_sign": {"agree": 6, "disagree": 0}, "on_each_pair's_order": {"agree": 14, "disagree": 0, "too_close_to_tell": 1}, "mean_difference": 1.97, "mean_absolute_difference_as_percent_of_the_mean_size": 3.7, "mean_absolute_difference_in_changes_between_members_as_percent_of_their_mean_size": 4.1}, "r²SCAN-D4 against ωB97M-V": {"on_each_member's_sign": {"agree": 6, "disagree": 0}, "on_each_pair's_order": {"agree": 14, "disagree": 0, "too_close_to_tell": 1}, "mean_difference": -0.467, "mean_absolute_difference_as_percent_of_the_mean_size": 3.2, "mean_absolute_difference_in_changes_between_members_as_percent_of_their_mean_size": 6.5}, "LC-ωPBE-D3(BJ) against ωB97M-V": {"on_each_member's_sign": {"agree": 6, "disagree": 0}, "on_each_pair's_order": {"agree": 14, "disagree": 0, "too_close_to_tell": 1}, "mean_difference": -0.667, "mean_absolute_difference_as_percent_of_the_mean_size": 4.1, "mean_absolute_difference_in_changes_between_members_as_percent_of_their_mean_size": 7.9}, "CCSD(T) against ωB97M-V": {"on_each_member's_sign": {"agree": 6, "disagree": 0}, "on_each_pair's_order": {"agree": 14, "disagree": 0, "too_close_to_tell": 1}, "mean_difference": 1.2, "mean_absolute_difference_as_percent_of_the_mean_size": 4.4, "mean_absolute_difference_in_changes_between_members_as_percent_of_their_mean_size": 7.0}, "ωB97M-V in C-PCM against ωB97M-V": {"on_each_member's_sign": {"agree": 6, "disagree": 0}, "on_each_pair's_order": {"agree": 13, "disagree": 0, "too_close_to_tell": 2}, "mean_difference": 3.03, "mean_absolute_difference_as_percent_of_the_mean_size": 8.0, "mean_absolute_difference_in_changes_between_members_as_percent_of_their_mean_size": 14.9}}}]}